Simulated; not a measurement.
{"formula": "NaCd2InTe4", "space_group": "I-42m", "property": "relaxed structure and formation energy", "method": {"name": "r²SCAN+rVV10", "program": "dft"}, "notes": ["A learned potential took the relaxation's first steps, and DFT finished it. No distortion of lower symmetry was looked for, except any that an order of spins or orbitals brings, so the crystal may be unstable against one.", "The values with spin–orbit coupling rest on a further run, with no atom moved. All the others leave it out.", "The hull is built from a list of measured and predicted phases of these elements, in the same method. Most of those were relaxed by a learned potential and then loosely by DFT, which in a few left the potential's cell as it was.", "The formation energy is relative to bcc Na, hcp Cd, fcc In and trigonal Te.", "Our list of phases has no other structure of this formula, so none was compared.", "The gap in r²SCAN+rVV10 is typically 20 to 30% too narrow, by our tests.", "With spin–orbit coupling a gap in r²SCAN+rVV10 is usually too narrow, so it needn't be nearer the real one than the gap without."], "structure": {"cell": {"a": 6.732, "c": 12.715}, "sites": [["Na", "2a", 0, 0, 0], ["Cd", "4d", 0, 0.5, 0.25], ["In", "2b", 0, 0, 0.5], ["Te", "8i", 0.238, 0.238, 0.3716]], "relaxed_in": "r²SCAN+rVV10", "before_relaxation": {"source": "a calculated one, made by putting other elements into a structure from the Materials Project or the Crystallography Open Database and relaxing it with the learned potential PET-OMat", "space_group": "I-42m", "cell": {"a": 6.826, "c": 13.026}, "sites": [["Na", "2a", 0, 0, 0], ["Cd", "4d", 0, 0.5, 0.25], ["In", "2b", 0, 0, 0.5], ["Te", "8i", 0.237, 0.237, 0.3713]]}}, "values": {"formation_energy_eV_per_atom": -0.596, "energy_above_hull_meV_per_atom": 27, "cohesive_energy_eV_per_atom": 2.65, "band_gap_eV": 1.38, "gap_is_direct": true, "least_direct_gap_eV": 1.38, "density_g_per_cm3": 5.03, "volume_Å3_per_atom": 36.01, "magnetic_order": "none", "formation_energy_with_spin_orbit_eV_per_atom": -0.59, "band_gap_with_spin_orbit_eV": 1.15, "least_direct_gap_with_spin_orbit_eV": 1.15, "dimensions_of_bonding": 3, "is_polar": false, "nearest_neighbours_Å": {"In–Te": 2.79, "Cd–Te": 2.84, "Na–Te": 2.98}, "neighbours": {"Na": "4 Te at 2.98 Å [NaTe₄ tetrahedron, angles 107 to 114°]", "Cd": "4 Te at 2.84 Å [CdTe₄ tetrahedron, angles 107 to 114°]", "In": "4 Te at 2.79 Å [InTe₄ tetrahedron]", "Te": "1 In at 2.79 Å, 2 Cd at 2.84 Å and 1 Na at 2.98 Å"}, "lowest_mixture_of_other_formulas": [{"formula": "CdTe", "space_group": "F-43m", "share_of_atoms": 0.5, "formation_energy_eV_per_atom": -0.517, "structure_is_from": "the Materials Project"}, {"formula": "NaInTe2", "space_group": "I4/mcm", "share_of_atoms": 0.5, "formation_energy_eV_per_atom": -0.729, "structure_is_from": "the Materials Project"}], "energy_above_that_mixture_meV_per_atom": 27}, "notes_on_the_results": {"notes": ["Through its 4 Te, Na shares corners with 8 Cd and 4 In. Through its 4 Te, Cd shares corners with 4 Na, 4 Cd (Cd–Te–Cd 114°) and 4 In. Through its 4 Te, In shares corners with 4 Na and 8 Cd.", "No moments survive from a start with parallel spins.", "The band gap is direct, at Γ."], "on_the_method": {"known_error": "On compounds with a large volume per atom in our tests, it missed measured formation enthalpies by 0.06 eV per atom and volumes by 1.7% on average. Its competing phases and elements may have used any of our builds. Put on one zero, their energies agreed within 0.13 meV per atom in nine of ten, but about one magnetic run in fifty ended in another state."}}, "run_times": {"relaxation_and_ground_state": ["r²SCAN+rVV10 single point, 2 runs (8 atoms): 8 s (3×3×3 k-mesh) and 18 s (32 k-points, spin-polarised) on 4 vCPUs (Intel Xeon).", "r²SCAN+rVV10 relaxation, 2 runs (8 atoms): 14 s (147 k-points, 2 steps) and 17 s (32 k-points, 6 steps) on 4 vCPUs (Intel Xeon 6975P-C).", "r²SCAN+rVV10 single point with band energies, 2 runs (8 atoms, 32 k-points): 11 s (bands at 3 k-points) and 22 s (bands at 39 k-points) on 4 vCPUs.", "r²SCAN+rVV10+SOC single point with band energies, 2 runs (8 atoms, 3×3×3 k-mesh): 12 s (bands at 7 k-points) and 20 s (with a search for the band edges over many further k-points) on 4 vCPUs.", "Together these used 8.1 vCPU-minutes."]}}